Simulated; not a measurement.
{"formula": "Li2UBr6", "space_group": "C2/m", "property": "magnetic ordering temperature, exchange couplings and magnons", "method": {"name": "r²SCAN+U (U = 1 eV on uranium) fit to collinear orders' energies, with a classical Monte Carlo", "program": "The DFT code and UppASD 6.0.2", "known_error": "Our tests had too few crystals with such spins to give its error."}, "notes": ["These values belong to the calculated collinear order, which may well not be the real one, and another order would have others.", "The couplings are from the energies of collinear orders, with the relaxed crystal held. 16 runs were made, in cells of up to 36 atoms. The k-meshes have 12 to 24 points.", "The Curie–Weiss temperature is much rougher than an ordering temperature, and can have the wrong sign where couplings compete.", "With the same couplings, quantum spins S would have mean-field and Curie–Weiss temperatures (S + 1)/S times as large as these classical ones.", "With a U the couplings and magnons may still be too strong. Classical spins order too low, which can hide that in the temperature.", "The remaining notes are on the crystal's structure and ground state.", "The ground state's moments on uranium are the spins alone, without the orbital moments that spin–orbit coupling brings. The real moments on uranium, and their order, may be quite different, or they may vanish.", "In our tests on UO₂, CeO₂ and CeF₃, the gap in r²SCAN+U was about 1 to 3 eV too narrow (against the measured gaps in Chen and Kaltsoyannis, J. Phys. Chem. C 126, 11426, 2022; Lukens et al., Chemical Science, 2023; and Itoh et al., Journal of Luminescence, 2009).", "With spin–orbit coupling a gap in r²SCAN+U is usually too narrow, so it needn't be nearer the real one than the gap without.", "r²SCAN+U can choose the wrong magnetic order, or give one to a crystal that really has none."], "caution": "Some of these results are doubtful; see the notes after them.", "structure": {"cell": {"a": 7.007, "b": 11.881, "c": 6.995, "beta": 110.96}, "sites": [["Li", "4g", 0, 0.1566, 0], ["U", "2c", 0, 0, 0.5], ["Br", "4i", 0.24, 0, 0.2535], ["Br", "8j", 0.2315, 0.1655, 0.7641]], "relaxed_in": "r²SCAN+U (U = 1 eV on uranium)", "starting_structure": "a calculated one from the Open Quantum Materials Database"}, "values": {"curie_temperature_K": null}, "ground_state": {"method": "r²SCAN+U", "program": "dft", "energy_above_hull_meV_per_atom": 22, "magnetic_order": "ferromagnetic", "kind_of_order_is_decided_in_this_method": false}, "notes_on_the_results": {"notes": ["Because of the f moments of U, none of the figures below is given as a value.", "They are fitted to E = −Σ J e·e over pairs of unit vectors, so a positive J favours parallel spins. There are 5 couplings, out to 8.9 Å, which take in those of longer bonds. The fit misses the energies by 0.00 meV per spin, where those energies span 0.21 meV per spin. The spins are U 2.0 μB, by the orders' net moments. Spin–orbit coupling is left out, and the functional describes the f moments of U badly, so what follows may be far from the truth. One of the orders lies 0.17 meV per spin below the calculated order.", "The chief couplings in meV, each with the first atom's number of such neighbours: U–U −0.03 (4 at 6.90 Å), −0.01 (4 at 7.00 Å), −0.01 (2 at 7.94 Å), +0.02 (4 at 8.89 Å).", "All of one atom's couplings add up to: U −0.11 meV.", "Cooled in UppASD, the model ends in another collinear order, 0.17 meV per spin below this order. In that state the U–U pairs at 6.90 Å that are parallel in this order have a mean cosine of −1.00, and the U–U pairs at 7.94 Å that are parallel in this order have a mean cosine of −1.00.", "In a classical Monte Carlo (UppASD) the cooled state orders at 0.71 K, against 0.92 K in mean field. That state isn't the collinear order that was calculated. The Curie–Weiss temperature is −0.43 K for these classical spins.", "The remaining notes are on the crystal's structure and ground state.", "The crystal lies 22 meV per atom above another structure of this formula, one from the Materials Project in space group P-31c.", "The magnetic order is undecided, since the lowest states are too close to rank with confidence.", "The gap depends on the order: in r²SCAN+U and on the same k-points, another state, with opposed spins and no net moment, has a gap that is 0.14 eV wider."]}, "run_times": {"this_property": ["r²SCAN+U single point, 6 runs (18 atoms, spin-polarised): from 54 s to 90 s (both of those: 18 k-points) on 4 vCPUs (AMD EPYC), summing to 7.2 min.", "r²SCAN+U single point, 10 runs (spin-polarised): from 21 s (18 atoms, 18 k-points) to 90 s (36 atoms, 12 k-points) on 16 vCPUs (AMD EPYC), summing to 7.2 min.", "UppASD, classical Heisenberg Monte Carlo temperature scan with the model's ground state (1 spin and 7 couplings per cell, supercells of some thousands of spins): 47 s on 16 vCPUs (AMD EPYC).", "Together these used 2.6 vCPU-hours."]}}